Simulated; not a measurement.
{"formula": "Cu6CrO8", "space_group": "Pm-3", "property": "refractive index and optical absorption", "method": {"name": "r²SCAN+U by independent particles, moved to HSE06's gap, without excitons, local fields, phonons or spin–orbit coupling", "program": "dft", "known_error": "We have no test on magnets, and in our tests on 54 other crystals with direct gaps over 1.2 eV, it missed the refractive index measured below the gap by 3% on average."}, "notes": ["HSE06 can hold up moments and open a false gap in a compound that is really a metal, as many with one d electron or a mixed valence are.", "The onsets share the error of HSE06's gap. In our tests on 44 magnetic insulators of 3d metals, HSE06 missed the measured gap, mostly an edge of absorption, by 0.7 eV on average, and was usually too wide.", "The remaining notes are on the crystal's structure and ground state.", "r²SCAN binds monovalent Cu in oxides too weakly against divalent Cu and the metal, by about 0.1 eV for each Cu atom in our test against measurement. So it makes Cu₂O unstable against CuO and Cu, though the real one is stable.", "r²SCAN+U can choose the wrong magnetic order, or give one to a crystal that really has none."], "caution": "Some of these results are doubtful; see the notes after them.", "values": {"refractive_index_at_long_wavelengths": 2.92, "electronic_permittivity": 8.54, "refractive_index_at_589_nm": 3.47, "abbe_number": null, "onset_of_direct_absorption_at_1_per_μm_eV": 2.51, "onset_above_band_gap_eV": 0.06, "onset_of_direct_absorption_at_10_per_μm_eV": 2.52, "direct_absorption_at_589_nm_per_μm": 0, "efficiency_of_an_ideal_solar_cell_0.5_μm_thick_by_direct_absorption_percent": 12.1}, "structure": {"cell": {"a": 5.391}, "sites": [["Cu", "6f", 0.2523, 0, 0.5], ["Cr", "1a", 0, 0, 0], ["O", "8i", 0.2269, 0.2269, 0.2269]], "relaxed_in": "r²SCAN+U (U = 1 eV on Cr)", "starting_structure": "a calculated one from the Alexandria database"}, "ground_state": {"method": "r²SCAN+U", "program": "dft", "energy_above_hull_meV_per_atom": 141, "magnetic_order": "antiferromagnetic"}, "notes_on_the_results": {"notes": ["Every transition is moved up by 1.93 eV, which makes the least direct gap 2.51 eV, as in HSE06. The band gap in HSE06 is 2.44 eV, and without phonons nothing is absorbed between the two.", "The transition across r²SCAN+U's least direct gap is weak: its Kane energy 2|p|²/m is 0.09 eV, as a mean over polarisations. No transition at that point up to 3.0 eV higher has a mean Kane energy of 1 eV. But absorption is strong just above that gap, so the transition across the least direct gap doesn't describe the edge.", "Up to 10 eV, the mean ε₂, smoothed, has peaks of 17 at 3.2 eV, 8.7 at 4.9 eV, 5.2 at 6.6 eV and 5.8 at 7.9 eV.", "The mean index rises by 1.3100 from 656 to 486 nm, for an Abbe number of 1.9, which doesn't count, since the crystal absorbs at or near those wavelengths.", "Sunlight (AM1.5G) offers 6.9 mA/cm² above the band gap of 2.44 eV, of which a film 500 nm thick on a mirror, with no reflection at its front, absorbs 6.1 by direct transitions. With only the radiative loss of a perfect absorber with that gap, a film's efficiency would be 12.1%. That is as uncertain as the absorption near the edge.", "The shift exceeds the gap that it corrects, so the strength of the absorption near the edge is uncertain. Where that absorption is strong, the index is uncertain too, even at long wavelengths. In a magnet one shift for all transitions is crude, and those within an ion's own shell, which colour many such crystals, are missing. Its magnetic order, with its orbitals, has less symmetry than the given structure, and so adds to any difference between polarisations. Domains, or warmth, would average that part out.", "The order of its spins splits polarisations that the given structure makes alike, so the spread of the onsets is unsure, and the birefringence may owe something to that order.", "The remaining notes are on the crystal's structure and ground state.", "In its magnetic order, a distortion strains the crystal by up to 2.5% and shifts atoms by up to 0.09 Å, which is averaged out in the structure that is given.", "The crystal has moments on Cu, which has no U, and in our tests on such compounds so narrow a gap in r²SCAN+U was typically a seventh of HSE06's."]}, "run_times": {"this_property": ["HSE06 single point with band energies (30 atoms, 3×3×3 k-mesh, bands at 5 k-points, spin-polarised): 2.7 min on 16 vCPUs (AMD EPYC).", "r²SCAN+U single point with independent-particle optics, 2 runs (30 atoms, 5×5×5 k-mesh, spin-polarised): 87 s (1 k-point for the optics, 47 empty bands) and 2.3 h (85 empty bands) on 16 vCPUs (AMD EPYC).", "Together these used 37 vCPU-hours."]}}